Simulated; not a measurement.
{"property": "formation energy and charge levels of a defect in a 2D semiconductor or insulator", "host": "monolayer WSSe (Janus 2H)", "formula": "WSSe", "defect": "Si on a site of S", "symbol": "Si_S", "series": ["Atoms on a site of S, in monolayer WSSe, with what is put in changing", "Monolayers with Si on the site of an anion, with the host changing"], "method": "Plane-wave PAW DFT in our DFT code, on a free-standing monolayer that repeats only in its plane, with no symmetry and no vibrations. r²SCAN+rVV10 made 68 rough relaxations in a cell of 48 sites at one k-point, from different sites, remade bonds, random moves and net spins, and from the lowest neutral shapes among 120 relaxations in a learned potential. The search had no starts from the learned potential PET-MAD. In 3,051 other cases its starts gave a neutral form over 0.1 eV (4% of a typical gap) below the other first starts' in 1.0%, and such a form of another defect in 2.4%. That test covered only neutral states. r²SCAN+rVV10 relaxed the lowest few at each charge in the main cell of 108 sites at Γ, and HSE06, which has no dispersion here, relaxed the lowest few of those, and each charge's shape at the next. r²SCAN+rVV10 also tried HSE06's lowest. rev-vdW-DF2 relaxed only r²SCAN+rVV10's lowest, or failing that HSE06's. Each of these three functionals has its own lattice, which is held. Forces were brought under 0.025 eV/Å. The charges from −2 to +2 were tried. The screened hybrid is a single point on HSE06's structure. It is r²SCAN with a share of exact exchange that follows the sheet's calculated screening, from 7% at short range to 100% at long range. Spin–orbit coupling is only in the values that name it, which are single points with any moment along the normal. Each listed charge's lowest state in the main cell was tested by our DFT code's search for lower electronic states. A charged cell is corrected to a lone defect by our own form of the dielectric-slab correction (after Komsa and others, Phys. Rev. X 4, 031044), with r²SCAN+rVV10's static polarisabilities and the far atoms' potentials.", "lab_check_and_known_error": "This kind missed its lab check for levels, sites and ionisation energies, and passed it for the type of doping. The levels were measured by tunnelling in Mo and W dichalcogenides on substrates, while these sheets are free, and are themselves uncertain by 0.1 to 0.35 eV. With spin–orbit shifts added, HSE06's one-electron levels missed 21 measured depths by 0.30 eV on average (14% of the gap, against a mark of 10%), mostly by being shallower, and ordered 87% of clearly different pairs rightly. Its charge transition levels missed 12 by 0.29 eV (15%), the screened hybrid's by 0.27 (14%), and both ordered only 55% rightly. HSE06 had the measured type of doping in 24 of 26 cases, and the site, shape or spin in 10 of 14, some of them measured on thicker crystals, and two hosts' ionisation energies missed by 3% on average. Before doubtful measurements were set aside those were 25 of 29, 10 of 15 and, for three hosts, 6%. No formation energy was checked against a measurement. In r²SCAN+rVV10, and mostly in Mo and W dichalcogenides, a cell about twice as large moved formation energies and levels by 0.02 eV on average (under 1% of the mean energy or gap), though a shallow carrier's can move by 0.2. In that functional VASP repeated 49 formation energies to 0.02 eV on average (0.7% of their mean size), and 99 levels to under 0.01 eV (0.3% of the gap). In 59 cases from across this kind, a search with three times the starts found an HSE06 state that was over 0.1 eV lower (4% of a typical gap) at 10 of 195 charges, by up to 0.85 eV, though at none in a Mo or W dichalcogenide.", "definitions": "A defect counts as named while its guests stay near their sites and no other atom leaves its own by most of a bond. Other defects of the same atoms, such as swaps, weren't searched in full. Charge transition levels are thermodynamic, between the lowest shapes and spins found at each charge, and include the weakly screened energy of charging a sheet in vacuum. Of the band gaps, only the screened hybrid's and G₀W₀'s have that energy too, so a level just beyond another method's edge (a negative depth) can be inside a free sheet's gap. The screened hybrid's depths can be a few tenths of an eV too large, as its gap is mostly wider than G₀W₀'s and lacks spin–orbit coupling. A substrate or a dielectric would narrow the gap, and make donors and acceptors shallower. A carrier spreads over the cell if its mean weight on the outer half of the atoms is over 60% of that on all. A charge that is only such a carrier isn't counted, and a method that doesn't hold a charge has no value for its levels. A defect that is positive at mid-gap acts as a donor, and one that is negative as an acceptor, while a neutral one may still be a deep trap. There two charges are given where a level lies within 0.1 eV, and a neutral defect's spread carrier counts as given up. The screening length is 2π times the in-plane polarisability. One-electron levels are Kohn–Sham eigenvalues above that method's valence band, aligned by the far atoms with no charge correction. They're among the ten bands on either side of the last filled one, less those that spread over the cell. Without spin or spin–orbit coupling each holds two electrons. HSE06's solid reservoirs have r²SCAN+rVV10's cells, which are scaled to its own minimum unless they hold layers, chains or molecules. In a limit that is rich in one of the host's elements, the monolayer sets the other's, and no further compound is considered. A method in which the monolayer is unstable against its elements has no such limits. Heights count from the bent sheet, and nearest atoms are in Å from the defect's middle, with z along the normal. Moments are Hirshfeld's. A small v is a vacancy.", "notes": ["In HSE06 the level to the charge +2 lies well inside the valence band, and isn't listed.", "In HSE06 the level to the charge -2 lies well inside the conduction band, and isn't listed.", "In the screened hybrid the charge +1 is stable over less than 0.15 eV, which is within the method's error."], "host_values": {"vacuum": "Energies count from the mean of the two faces' vacuum levels. In HSE06 that of the S face, at positive z, lies 0.74 eV above the Se face's.", "lattice_constants_Å": {"HSE06": [3.222], "r²SCAN+rVV10": [3.234], "rev-vdW-DF2": [3.238]}, "bonds_in_HSE06_Å": {"W–S": [2.41], "W–Se": [2.52]}, "band_gap_eV": {"HSE06": 2.24, "screened hybrid": 2.76, "r²SCAN+rVV10": 1.85, "rev-vdW-DF2": 1.74, "r²SCAN+rVV10 with spin–orbit coupling": 1.58, "G₀W₀ from r²SCAN, on HSE06's structure": 2.54}, "valence_band_from_the_vacuum_eV": {"HSE06": -5.82, "screened hybrid": -6.12, "r²SCAN+rVV10": -5.67, "rev-vdW-DF2": -5.64, "r²SCAN+rVV10 with spin–orbit coupling": -5.43}, "static_screening_length_in_r²SCAN+rVV10_Å": 41.2, "formation_energy_eV_per_formula_unit": {"HSE06": -2.31, "r²SCAN+rVV10": -2.05, "rev-vdW-DF2": -1.95}}, "formation_energy_when_neutral_eV": {"from diamond-structure Si and α-S": {"HSE06": 3.78, "r²SCAN+rVV10": 3.81, "rev-vdW-DF2": 3.58}}, "charge_with_the_Fermi_level_at_mid_gap": {"HSE06": "0 or -1", "screened hybrid": "0 or -1", "r²SCAN+rVV10": "0 or -1", "rev-vdW-DF2": "0 or -1"}, "charges_stable_within_the_gap": {"HSE06": [0, -1], "screened hybrid": [1, 0, -1]}, "charge_transition_levels": [{"transition": "(+1/0)", "from_the_vacuum_eV": {"HSE06": -6.0, "screened hybrid": -5.99, "r²SCAN+rVV10": -5.91}, "above_the_valence_band_eV": {"HSE06": -0.19, "screened hybrid": 0.13, "r²SCAN+rVV10": -0.25}, "below_the_conduction_band_eV": {"HSE06": 2.43, "screened hybrid": 2.64, "r²SCAN+rVV10": 2.1}}, {"transition": "(0/-1)", "from_the_vacuum_eV": {"HSE06": -4.7, "screened hybrid": -4.78, "r²SCAN+rVV10": -4.74, "rev-vdW-DF2": -4.68, "r²SCAN+rVV10 with spin–orbit coupling": -4.73}, "above_the_valence_band_eV": {"HSE06": 1.12, "screened hybrid": 1.34, "r²SCAN+rVV10": 0.92, "rev-vdW-DF2": 0.96, "r²SCAN+rVV10 with spin–orbit coupling": 0.69}, "below_the_conduction_band_eV": {"HSE06": 1.12, "screened hybrid": 1.43, "r²SCAN+rVV10": 0.93, "rev-vdW-DF2": 0.79, "r²SCAN+rVV10 with spin–orbit coupling": 0.89}}], "agreement_of_the_methods": "HSE06, r²SCAN+rVV10 and rev-vdW-DF2 agree on the sign of the formation energy from the elements, and span 0.23 eV, or 6% of the largest. HSE06, screened hybrid, r²SCAN+rVV10 and rev-vdW-DF2 agree on its charge at mid-gap, though a level lies close to there. From the vacuum, the 3 functionals' (+1/0) levels span 0.09 eV, or 4% of HSE06's gap. From the vacuum, the 4 functionals' (0/-1) levels span 0.10 eV, or 4% of HSE06's gap.", "states": [{"charge": 1, "method": "HSE06", "net_spin_μB": 1, "structure": "One Si lies 0.24 Å inwards from a site of S, with 3 W at 2.37 and 2.41 (×2) Å.", "largest_moments_μB": ["W 0.16", "W 0.12", "W 0.10", "W 0.06", "W 0.05"], "Bader_charges_e": ["Si +0.33"], "one_electron_levels_in_the_gap_eV": {"HSE06": ["1.33: up, empty, 48% on Si, 29% on W, 13% on S, 10% on Se", "2.21: up, empty, 61% on W, 22% on Se, 16% on S", "0.28: down, empty, 65% on W, 15% on Se, 14% on S, 6% on Si", "1.35: down, empty, 47% on Si, 29% on W, 13% on S, 10% on Se"]}, "charge_correction_eV": 0.78, "nearest_atoms": ["Si 0.00 0.00 1.41", "W 1.75 0.98 0.14", "W -1.79 0.95 0.14", "W -0.04 -2.05 0.13", "Se -0.02 -0.02 -1.39", "S 1.63 2.83 1.66", "S -1.66 2.81 1.65", "S 1.62 -2.86 1.65", "S -1.68 -2.87 1.66", "S 3.29 -0.04 1.67", "S -3.32 -0.04 1.67"], "next_states_found": [{"higher_by_eV": {"HSE06": 0.23}, "net_spin_μB": 3, "structure": "One Si lies 0.15 Å outwards from a site of S, with 3 W at 2.53 Å."}]}, {"charge": 0, "method": "HSE06", "net_spin_μB": 0, "structure": "One Si lies 0.25 Å inwards from a site of S, with 3 W at 2.39 Å.", "Bader_charges_e": ["Si +0.36"], "one_electron_levels_in_the_gap_eV": {"HSE06": ["1.46: empty, 47% on Si, 29% on W, 14% on S, 10% on Se"], "r²SCAN+rVV10 with spin–orbit coupling": ["0.79 (×2): empty"]}, "nearest_atoms": ["Si 0.00 0.00 1.40", "W 0.00 -2.02 0.13", "W 1.75 1.01 0.13", "W -1.75 1.01 0.13", "Se 0.00 0.00 -1.41", "S -1.64 2.85 1.65", "S -3.29 0.00 1.65", "S 1.65 -2.84 1.65", "S 3.29 0.00 1.65", "S 1.64 2.85 1.65", "S -1.65 -2.84 1.65"], "next_states_found": [{"higher_by_eV": {"HSE06": 0.26}, "net_spin_μB": 2, "structure": "One Si lies 0.09 Å outwards and 0.08 Å sideways from a site of S, with 3 W at 2.44 and 2.52 (×2) Å."}]}, {"charge": -1, "method": "HSE06", "net_spin_μB": 1, "structure": "One Si lies on a site of S, with 3 W at 2.47 Å.", "largest_moments_μB": ["Si 0.61", "W 0.05", "W 0.05", "W 0.05"], "Bader_charges_e": ["Si +0.19"], "one_electron_levels_in_the_gap_eV": {"HSE06": ["0.22 (×2): up, filled, 62% on W, 16% on Se, 13% on S, 9% on Si", "0.29: up, filled, 39% on Si, 39% on W, 15% on S, 7% on Se", "0.28 (×2): down, filled, 60% on W, 16% on Se, 13% on S, 12% on Si", "1.99: down, empty, 44% on Si, 31% on W, 14% on S, 10% on Se"], "r²SCAN+rVV10 with spin–orbit coupling": ["0.14: filled", "0.19: filled", "0.22: filled", "1.41: empty"]}, "charge_correction_eV": 0.76, "nearest_atoms": ["Si 0.00 0.00 1.64", "W 0.00 -1.91 0.08", "W -1.65 0.95 0.08", "W 1.65 0.95 0.08", "Se 0.00 0.00 -1.56", "S -1.61 2.80 1.61", "S 1.62 -2.80 1.61", "S -3.23 0.00 1.61", "S 3.23 0.00 1.61", "S 1.61 2.80 1.61", "S -1.62 -2.80 1.61"]}], "lowest_neutral_shapes_of_the_search": [{"method": "r²SCAN+rVV10, roughly, in the small cell", "above_the_lowest_eV": 0.0, "net_spin_μB": 0, "structure": "One Si lies 0.23 Å inwards from a site of S, with 3 W at 2.39 Å."}, {"method": "r²SCAN+rVV10, roughly, in the small cell", "above_the_lowest_eV": 0.2, "net_spin_μB": 2, "structure": "One Si lies 0.08 Å outwards and 0.08 Å sideways from a site of S, with 3 W at 2.44, 2.50 and 2.54 Å."}], "run_times": ["r²SCAN+rVV10 single point in our DFT code (48 atoms): 16 s on 4 vCPUs (AMD EPYC).", "r²SCAN+rVV10 rough relaxations of the search, up to eight in turn, in our DFT code, 20 runs (48 atoms): 32 to 1,227 s each on 4 vCPUs (AMD EPYC 9755).", "relaxations with a learned potential, and not DFT (48 atoms): 2 s on one shared H100.", "r²SCAN+rVV10 single point in our DFT code, 7 runs (108 atoms): 33 to 127 s each on 16 vCPUs (AMD EPYC, AMD EPYC 9755, Intel Xeon 6975P-C).", "r²SCAN+rVV10 relaxation in our DFT code, 11 runs (108 atoms): 92 to 390 s each on 16 vCPUs (AMD EPYC 9755, Intel Xeon 6975P-C).", "HSE06 single point in our DFT code (108 atoms): 14 s on one H200.", "HSE06 relaxation in our DFT code, 13 runs (108 atoms): 15 to 36 s each on one H100.", "HSE06 search for a lower electronic state in our DFT code, 5 runs (108 atoms): 34 to 95 s each on one H100.", "r²SCAN+rVV10 search for a lower electronic state in our DFT code, 5 runs (108 atoms): 314 to 569 s each on 16 vCPUs (AMD EPYC 9755, Intel Xeon 6975P-C).", "screened hybrid single point in our DFT code (108 atoms): 34 s on one H200.", "screened hybrid single point with a search for a lower electronic state in our DFT code, 5 runs (108 atoms): 42 to 107 s each on one H100.", "rev-vdW-DF2 single point in our DFT code (108 atoms): 26 s on 16 vCPUs (AMD EPYC).", "rev-vdW-DF2 relaxation with a search for a lower electronic state in our DFT code, 5 runs (108 atoms): 90 to 379 s each on 16 vCPUs (AMD EPYC 9755).", "r²SCAN+rVV10 spin–orbit single point in our DFT code (108 atoms): 15 s on one H200.", "r²SCAN+rVV10 spin–orbit single point with a search for a lower electronic state in our DFT code, 5 runs (108 atoms): 19 to 39 s each on one H100."]}